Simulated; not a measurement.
{"material": "amorphous SiO₂/largely crystalline HfO₂ with an oxide layer of 75% Pr and 25% Sc", "family": "dipole layers between amorphous silica and largely crystalline hafnia", "design": {"dopant": "Pr", "codopant": "Sc", "share": 25}, "added_cations_1e14_per_cm2": {"Pr": 5.44, "Sc": 1.81}, "method": "Learned potentials made this structure. NEP89 quenched the two films, and PET-MAD relaxed them, and then, with every mass set to 25 u, melted the middle of the stack at 5000 K, held it at 3200 K for 4.5 ps, cooled it to 1400 K in 9 ps and then to 100 K, and relaxed it. r²SCAN in our DFT code at 500 eV (PAW, Γ point, dipole correction) then relaxed it for up to 12 steps, towards 0.12 eV/Å. Atoms tagged 0 stayed where the potentials put them, and those tagged 2 moved as one body. The undoped stacks' and crystalline oxides' values were calculated beforehand in our DFT code, with the same PAW files. A threshold shift is the vacuum step of a blank, which is the same stack with a layer of HfO₂, less this stack's. The learned potential is poor for open 4f shells, so it melted La in place of Pr, and only the DFT relaxation tells the two apart. There Pr is trivalent, with its 4f electrons held in the core, so their levels are left out of the gap.", "check_against_measurements": "This method missed its check: for six elements, differences between mean shifts were 0.32 V off, where 0.25 was allowed and predicting no change gives 0.44. That supports a large change's direction, and not its size. The other quantities are unchecked. No measured shift was compared for Pr. Measured with Sc alone, in other stacks: −0.05 V for a whole film of its oxide, with fixed charge taken out (Adachi et al., ECS Transactions 11(4), 157, 2007).", "limits": "There is no silicon channel, gate metal or fixed charge, and the layer was put at the interface by hand. The potentials have no explicit long-range electrostatics. PET-MAD's energies favour large dipoles more than r²SCAN's do, so it probably exaggerates differences between layers. The slab's free faces can set its gap. The melt's height is fixed by an assumed volume for each oxide, which the added thickness mostly repeats.", "note": "This is one small glass. Its step scatters from glass to glass by 0.6 to 1.2 V, depending on the layer, so only the mean of many is a prediction. A state's shares are as our DFT code divides it among the atoms, and another division would give other shares.", "caution": "Some of these results are doubtful; see the notes after them.", "zero_of_the_shifts": "The blank only adds HfO₂ to HfO₂, which should shift nothing, yet its vacuum step lies 0.26 ± 0.05 V from that of the stack with no layer, for an unknown cause. So the zero of these shifts is unsure by about that much, and those from the blank were mostly more negative than the measured ones.", "threshold_shift_of_all_cells_V": {"mean": -0.651, "standard_error": 0.072, "cells": 128, "mean_from_the_stack_with_no_layer": -0.387}, "r2SCAN": {"vacuum_step_hafnia_less_silica_eV": -2.147, "slab_gap_eV": 3.908, "highest_filled_state_shares": {"O": 0.95, "Si": 0.01, "Hf": 0.01, "Pr": 0.02, "Sc": 0.01}, "lowest_empty_state_shares": {"O": 0.4, "Si": 0.0, "Hf": 0.6, "Pr": 0.0, "Sc": 0.0}, "threshold_shift_V": 0.521, "largest_force_left_eV_per_angstrom": 0.101, "dopants": {"Pr": {"effective_coordination_number": 6.5, "oxygen_bond_angstrom": 2.461, "share_of_its_oxygens_on_Si": 0.5, "share_of_its_oxygens_on_Hf": 0.66}, "Sc": {"effective_coordination_number": 4.61, "oxygen_bond_angstrom": 2.034, "share_of_its_oxygens_on_Si": 0.3, "share_of_its_oxygens_on_Hf": 0.6}}, "Si_O_Si_bridges": 40, "oxygens_on_one_Si": 16, "O_O_bonds": 0}, "structure_from_the_learned_potentials": {"cell_angstrom": [10.5, 10.5, 29.0], "elements": "O Si O O O O O O O O O O O Si Si Si O O Si Si O O O O Si Si O Si Si O Si O Si O O O O Si O Si Si O O O Si O O O O O Si O O O O O O O Si O Si O Si O O Si Si Si Si O O O O Hf O O O Hf O O O Hf O O Hf O O Hf Hf O O Hf O O O O Hf O O O O Hf Hf O Hf O Hf Hf O Hf O O O Hf O O Hf O O Hf O O O Hf Hf O Hf O O O O Hf Hf O O Hf O O O O O Hf O O Pr O O Pr O O O O O Sc Sc Pr Pr O Pr O O Pr O O", "tags": "10011000111011110011001000001110011011000111110101101001111000011100110012112122211122112221111112212122222121121222112122112111221221122111222111111111111111111111", "positions_angstrom": [[7.461, 5.554, 12.056], [8.002, 7.991, 5.911], [7.133, 3.147, 7.282], [8.131, 6.797, 9.797], [4.303, 4.221, 16.801], [8.863, 3.274, 5.374], [6.727, 7.056, 5.525], [1.797, 2.548, 8.361], [0.597, 1.932, 12.948], [4.931, 4.099, 12.618], [4.556, 7.477, 9.122], [3.029, 1.208, 6.447], [0.672, 10.177, 11.25], [6.625, 9.573, 12.75], [0.071, 1.134, 11.656], [3.403, 6.992, 13.156], [7.755, 9.486, 5.25], [6.931, 1.698, 5.025], [6.062, 3.256, 13.482], [4.019, 4.718, 11.396], [6.109, 5.636, 7.657], [7.339, 0.576, 7.386], [0.386, 2.182, 10.409], [2.779, 5.827, 8.263], [5.842, 5.8, 6.07], [6.678, 1.872, 8.153], [9.803, 2.257, 7.83], [6.895, 0.259, 5.827], [3.697, 8.862, 9.299], [1.326, 4.077, 16.421], [0.038, 4.995, 15.98], [10.271, 7.116, 8.042], [10.006, 3.238, 6.512], [2.057, 8.697, 9.45], [6.92, 2.487, 12.342], [5.298, 10.439, 5.829], [3.058, 0.731, 12.368], [7.431, 1.422, 11.23], [10.113, 4.796, 6.957], [2.876, 5.554, 6.663], [8.895, 7.682, 8.701], [7.122, 1.934, 9.713], [8.965, 1.136, 11.599], [6.625, 8.006, 12.512], [8.697, 5.961, 11.093], [4.665, 6.693, 14.182], [8.03, 8.326, 7.496], [5.087, 9.933, 13.274], [1.516, 6.285, 6.078], [4.182, 9.512, 10.705], [0.646, 9.494, 9.75], [4.183, 9.732, 7.995], [7.539, 10.061, 13.973], [0.881, 2.665, 5.862], [4.234, 6.1, 5.94], [9.689, 8.804, 9.637], [3.014, 8.542, 12.884], [2.68, 3.858, 11.565], [3.782, 9.834, 12.245], [3.01, 3.944, 6.47], [10.464, 6.344, 6.619], [6.355, 4.455, 5.255], [4.367, 0.51, 7.033], [10.218, 4.896, 14.385], [0.641, 0.21, 8.676], [4.585, 5.921, 8.711], [2.219, 2.569, 6.781], [7.271, 3.165, 5.669], [0.472, 1.797, 8.842], [4.73, 4.833, 9.916], [9.401, 7.14, 5.612], [5.075, 1.674, 7.935], [0.145, 10.063, 19.815], [9.081, 10.105, 23.547], [3.781, 10.056, 20.055], [0.385, 2.04, 20.301], [5.581, 8.641, 22.153], [7.099, 8.476, 18.383], [2.081, 0.864, 21.967], [2.082, 3.39, 22.155], [7.332, 0.898, 23.922], [1.774, 9.652, 15.951], [0.707, 4.681, 19.34], [3.376, 8.488, 16.364], [7.33, 7.523, 22.443], [3.83, 6.149, 23.914], [7.305, 8.996, 16.497], [3.887, 3.138, 18.38], [2.082, 10.106, 23.548], [3.832, 8.957, 23.974], [9.079, 0.859, 21.964], [5.611, 0.733, 19.78], [7.273, 1.966, 20.372], [5.484, 1.952, 18.117], [2.066, 6.333, 13.836], [7.139, 7.231, 20.239], [6.804, 6.394, 13.68], [3.832, 0.899, 23.918], [2.082, 8.639, 22.156], [9.395, 4.546, 17.062], [5.582, 6.115, 21.962], [2.064, 5.999, 19.913], [3.831, 2.274, 22.447], [9.081, 3.384, 22.158], [5.582, 4.858, 23.543], [7.328, 3.709, 23.973], [3.83, 7.525, 22.445], [10.353, 7.096, 14.074], [7.33, 8.957, 23.97], [3.762, 8.62, 18.58], [2.174, 2.077, 18.27], [0.333, 3.706, 23.973], [3.898, 2.055, 20.274], [5.582, 10.108, 23.547], [9.083, 8.636, 22.155], [0.329, 6.147, 23.923], [9.034, 0.991, 19.851], [7.532, 10.09, 19.507], [9.085, 6.108, 21.962], [2.037, 0.707, 19.822], [2.076, 6.113, 21.964], [3.832, 3.708, 23.973], [0.421, 7.256, 20.295], [0.311, 8.529, 18.567], [0.331, 7.519, 22.448], [3.758, 4.812, 19.528], [5.536, 5.968, 19.807], [7.654, 1.172, 16.082], [0.332, 8.956, 23.975], [7.331, 6.15, 23.914], [5.388, 9.812, 18.166], [2.081, 4.857, 23.546], [7.33, 2.271, 22.448], [2.084, 7.202, 18.292], [3.8, 7.317, 20.297], [0.332, 2.271, 22.447], [5.581, 3.391, 22.153], [10.386, 9.719, 16.916], [5.379, 7.211, 18.204], [0.469, 8.957, 14.526], [5.584, 0.865, 21.966], [9.082, 4.856, 23.547], [0.329, 0.896, 23.919], [2.089, 9.806, 18.173], [7.291, 3.251, 16.898], [6.756, 10.463, 11.402], [9.874, 6.652, 12.094], [8.978, 5.635, 19.584], [9.446, 4.648, 10.56], [8.42, 7.125, 14.538], [6.794, 4.342, 14.463], [9.004, 7.667, 18.35], [3.73, 6.286, 11.739], [0.409, 3.138, 18.145], [8.73, 9.993, 15.611], [0.468, 4.27, 12.059], [2.864, 2.331, 13.802], [9.159, 2.183, 18.274], [3.099, 6.055, 16.137], [5.252, 2.202, 14.425], [6.834, 4.739, 18.979], [5.559, 0.132, 15.713], [2.808, 0.696, 15.434], [0.482, 6.577, 16.082]]}, "structure_after_r2SCAN": {"cell_angstrom": [10.5, 10.5, 29.0], "elements": "O Si O O O O O O O O O O O Si Si Si O O Si Si O O O O Si Si O Si Si O Si O Si O O O O Si O Si Si O O O Si O O O O O Si O O O O O O O Si O Si O Si O O Si Si Si Si O O O O Hf O O O Hf O O O Hf O O Hf O O Hf Hf O O Hf O O O O Hf O O O O Hf Hf O Hf O Hf Hf O Hf O O O Hf O O Hf O O Hf O O O Hf Hf O Hf O O O O Hf Hf O O Hf O O O O O Hf O O Pr O O Pr O O O O O Sc Sc Pr Pr O Pr O O Pr O O", "tags": "10011000111011110011001000001110011011000111110101101001111000011100110012112122211122112221111112212122222121121222112122112111221221122111222111111111111111111111", "positions_angstrom": [[7.182, 5.489, 11.904], [8.002, 7.991, 5.911], [7.133, 3.147, 7.282], [8.03, 6.758, 9.68], [3.479, 3.766, 15.911], [8.863, 3.274, 5.374], [6.727, 7.056, 5.525], [1.797, 2.548, 8.361], [0.503, 1.909, 12.904], [4.738, 3.928, 12.426], [4.558, 7.465, 9.096], [3.029, 1.208, 6.447], [0.688, 10.141, 11.21], [6.58, 9.486, 12.434], [0.034, 1.066, 11.618], [3.238, 6.971, 13.034], [7.755, 9.486, 5.25], [6.931, 1.698, 5.025], [5.914, 3.179, 13.294], [3.852, 4.693, 11.264], [6.109, 5.636, 7.657], [7.339, 0.576, 7.386], [0.367, 2.127, 10.38], [2.779, 5.827, 8.263], [5.842, 5.8, 6.07], [6.678, 1.872, 8.153], [9.803, 2.257, 7.83], [6.895, 0.259, 5.827], [3.675, 8.834, 9.25], [0.829, 4.158, 16.465], [-0.443, 4.944, 15.771], [10.271, 7.116, 8.042], [10.006, 3.238, 6.512], [2.036, 8.646, 9.39], [6.872, 2.377, 12.281], [5.298, 10.439, 5.829], [3.038, 0.745, 12.343], [7.408, 1.363, 11.13], [10.113, 4.796, 6.957], [2.876, 5.554, 6.663], [8.895, 7.682, 8.701], [7.136, 2.011, 9.678], [8.935, 1.063, 11.494], [6.338, 7.919, 12.255], [8.433, 5.787, 10.923], [4.43, 6.588, 14.103], [8.03, 8.326, 7.496], [5.12, 9.966, 13.09], [1.516, 6.285, 6.078], [4.129, 9.53, 10.629], [0.645, 9.46, 9.712], [4.183, 9.732, 7.995], [7.762, 9.862, 13.424], [0.881, 2.665, 5.862], [4.234, 6.1, 5.94], [9.676, 8.776, 9.66], [3.006, 8.554, 12.813], [2.462, 3.928, 11.47], [3.744, 9.854, 12.153], [3.01, 3.944, 6.47], [10.464, 6.344, 6.619], [6.355, 4.455, 5.255], [4.367, 0.51, 7.033], [10.023, 4.785, 14.153], [0.632, 0.177, 8.637], [4.587, 5.915, 8.673], [2.219, 2.569, 6.781], [7.271, 3.165, 5.669], [0.475, 1.765, 8.811], [4.656, 4.783, 9.843], [9.401, 7.14, 5.612], [5.075, 1.674, 7.935], [-0.704, 9.817, 19.16], [8.233, 9.855, 22.976], [2.955, 9.839, 19.622], [-0.446, 1.78, 19.764], [4.733, 8.392, 21.583], [6.263, 8.205, 17.843], [1.233, 0.614, 21.396], [1.234, 3.14, 21.584], [6.483, 0.649, 23.352], [1.273, 9.69, 15.531], [-0.212, 4.422, 19.128], [2.793, 8.474, 15.967], [6.482, 7.273, 21.873], [2.981, 5.899, 23.344], [6.317, 8.543, 15.902], [2.942, 2.852, 17.562], [1.233, 9.857, 22.978], [2.984, 8.707, 23.404], [8.231, 0.609, 21.393], [4.752, 0.579, 19.238], [6.416, 1.721, 19.805], [4.609, 1.715, 17.497], [1.85, 6.316, 13.643], [6.28, 6.972, 19.652], [6.541, 6.397, 13.512], [2.983, 0.649, 23.348], [1.233, 8.39, 21.585], [8.794, 4.409, 16.671], [4.734, 5.866, 21.391], [1.229, 5.731, 19.356], [2.983, 2.024, 21.877], [8.233, 3.135, 21.588], [4.733, 4.608, 22.973], [6.48, 3.459, 23.403], [2.981, 7.275, 21.874], [10.104, 7.024, 13.787], [6.482, 8.707, 23.399], [2.975, 8.415, 18.18], [1.245, 1.768, 17.708], [-0.516, 3.456, 23.403], [3.046, 1.865, 19.645], [4.734, 9.858, 22.976], [8.234, 8.386, 21.585], [-0.52, 5.897, 23.353], [8.196, 0.705, 19.286], [6.772, 9.821, 18.931], [8.236, 5.859, 21.392], [1.184, 0.46, 19.28], [1.227, 5.863, 21.394], [2.984, 3.458, 23.402], [-0.385, 7.045, 19.694], [-0.437, 8.254, 17.903], [-0.518, 7.27, 21.878], [2.918, 4.604, 18.641], [4.707, 5.657, 19.234], [6.945, 0.675, 15.885], [-0.516, 8.706, 23.404], [6.482, 5.9, 23.344], [4.621, 9.562, 17.786], [1.232, 4.607, 22.976], [6.482, 2.022, 21.878], [1.388, 7.005, 17.813], [3.003, 7.011, 19.794], [-0.517, 2.021, 21.877], [4.733, 3.141, 21.582], [9.771, 9.495, 16.299], [4.496, 6.917, 17.648], [0.393, 8.804, 14.009], [4.736, 0.615, 21.396], [8.233, 4.606, 22.976], [-0.519, 0.647, 23.348], [1.334, 9.573, 17.717], [6.588, 2.921, 16.411], [6.695, 10.409, 11.105], [9.657, 6.452, 11.88], [8.158, 5.484, 18.989], [9.097, 4.43, 10.408], [8.17, 7.182, 14.298], [6.586, 4.298, 14.282], [8.198, 7.496, 17.738], [3.642, 6.265, 11.638], [-0.416, 2.946, 17.833], [7.981, 9.555, 15.302], [0.204, 4.15, 11.887], [2.777, 2.484, 13.658], [8.336, 2.023, 17.807], [2.664, 5.976, 15.886], [5.138, 2.16, 14.308], [6.041, 4.498, 18.384], [4.792, -0.083, 15.466], [2.441, 0.756, 15.266], [-0.101, 6.557, 15.858]]}, "notes_on_the_results": {"known_limit": "Where our DFT code holds a lanthanide's 4f shell in the core, it uses pslibrary's PAW files with an added f projector. That projector was set by agreement with VASP, so a repeat in VASP isn't wholly independent. "}, "run_times": ["melt and quench of 2 cells with the learned potential PET-MAD, 64 runs (164 atoms): 2,229 to 6,141 s each on 4 vCPUs (AMD EPYC, Intel Xeon).", "r²SCAN relaxation in our DFT code, 128 runs (164 atoms): 141 to 1,591 s each on 16 vCPUs (AMD EPYC, Intel Xeon).", "HSE06 single point in our DFT code, 4 runs (164 atoms): 401 to 1,098 s each on 16 vCPUs (AMD EPYC, Intel Xeon)."]}